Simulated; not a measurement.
{"subject": "Diffusion of one W adatom on Ru(0001) under 3% of biaxial tension", "series": ["Adatoms on Ru(0001) under 3% of biaxial tension, in which the adatom changes", "W adatoms on Ru(0001), under strain, in which the biaxial strain changes"], "substrate": "The cell has Ru₆₄ and one adatom, in 11.11 × 11.11 Å at 60°, and is 21.9 Å high. It was cut from the hcp crystal (a = 2.697 Å in r²SCAN+rVV10, and r²SCAN+rVV10's c/a of 1.577), with close-packed rows along x, and its lowest 32 atoms are held. The clean slab was relaxed in each semilocal method, also from one random shake, which found nothing lower by over 0.02 eV. No other reconstruction was tried, whatever the real face does.", "method": {"r²SCAN+rVV10": "Plane-wave PAW in the DFT code, with a cutoff of 450 eV (the middle of a smooth one), 3 × 3 k-points centred on Γ, Gaussian smearing of 0.15 eV extrapolated to zero, and a dipole correction. Sites and saddles were run without spin, unless a test of each found a lower magnetic state. Each site and saddle is converged to 0.03 eV/Å on DFT's own forces, and each saddle's DFT curvature along its path is negative or nearly zero, unless a doubt says otherwise. Forces had an SCF tolerance of 1e-6 eV an atom, which is looser than the default. Each energy had the default, and the program's search for lower electronic states.", "PBEsol": "Converged in the same way at its own lattice constant (-0.2%), with a cutoff of 420 eV. Its points began at r²SCAN+rVV10's, and it had no search of its own for other sites or paths.", "RPBE": "Converged in the same way at its own lattice constant (+1.4%), with a cutoff of 420 eV. Its points began at r²SCAN+rVV10's, and it had no search of its own for other sites or paths.", "search": "The learned potential PET-MAD-S v1.6.0 and then PET-OMAD-S v1.0.0, corrected to this case's 13 r²SCAN+rVV10 points, proposed the structures. From 6 unlike places it found 2 sites and traced 2 paths between sites, and 1 exchange with one surface atom, of which DFT followed the lowest if it came within about 0.6 eV of the hops. Every energy here is DFT's, but which sites a saddle joins, and the stability of each point in other directions, rest on that corrected potential. An exchange that DFT didn't follow can still end far below the adatom's lowest site.", "left_out": "The energies have no zero-point or thermal part, and no spin–orbit coupling. The cell is neutral, and the surface has no defects but those named."}, "known_errors": ["No measurement on a strained, capped, alloyed or partly covered metal was compared. Against 87 measured barriers on flat faces, mostly of metals, r²SCAN+rVV10's median error is 26% (0.08 eV), more often too high than too low, which misses our mark of 20%. Between cases that share an adatom or a substrate and differ by over 0.1 eV, it has the right order in 169 of 186 pairs, with a mean error of 47% of the mean difference. The measurements have errors too, and those of different laboratories sometimes differ severalfold. On the 67 that all three have, the median errors are 25% in r²SCAN+rVV10, 26% in PBEsol and 19% in RPBE.", "Against 26 measured adsorption energies of metal atoms, nearly all on metals, r²SCAN+rVV10's median error is 26% (0.53 eV; always guessing the measured median gives 15%), and it binds too strongly in 21. That misses our mark of 10%.", "A harder search from other starts, begun on another potential, was made for 24 random cases of this sort. It changed none of 31 barriers by over 0.03 eV, and 2 more had a value in only one of the searches. Rearranged structures are only met by chance, and it met one over 0.1 eV below the usual search's lowest in 1 of those cases. In one its lowest site was 1.6 eV (20%) higher.", "In 15 random cases on flat metals, two more layers with a finer k-mesh and more vacuum changed barriers by a mean of 0.01 eV (2% of their mean size) and at most 0.03 eV, and adsorption energies by a mean of 0.04 eV (1% or less of their mean size) and at most 0.14 eV. In 1 case the larger cell gave no barrier. In one more the two cells' lowest sites were unlike structures, 2.8 eV apart.", "In 11 random cases on flat metals, a wider cell changed barriers by a mean of 0.01 eV (3% of their mean size) and at most 0.07 eV, and adsorption energies by a mean of 0.04 eV (1% of their mean size) and at most 0.11 eV. In one more the two cells' lowest sites were unlike structures, 1.1 eV apart."], "meanings": "An adsorption energy is from the clean slab and the free atom, and is negative where the atom binds. A barrier for hopping is the highest saddle on the lowest route that was found from the adatom's lowest site to a copy of it, less that site's energy. A structure counts as rearranged, and not as a site, if an atom of the slab has left its place, or if the adatom lies over 2 Å below where it would touch the slab from above (by covalent radii).", "energies_eV": {"barrier for hopping, in the easiest direction": {"r²SCAN+rVV10": 0.6, "PBEsol": 0.583, "RPBE": 0.563}, "adsorption energy": {"r²SCAN+rVV10": -7.101, "PBEsol": -7.914, "RPBE": -6.532}}, "agreement_between_methods": ["The barrier for hopping spans 0.037 eV among these 3 methods, or 6% of their mean size.", "The adsorption energy spans 1.382 eV among these 3 methods, or 19% of their mean size.", "They agree on the sign of each energy that more than one of them gives."], "rates_per_second": {"about": "At 25, 100, 250 and 400 °C, for crossing one copy of that saddle from the site that its barrier counts from, by transition-state theory with no tunnelling or recrossing. Every method takes r²SCAN+rVV10's prefactors, which treat the adatom alone, on a held slab, as a quantum harmonic oscillator. The prefactors haven't been checked against measurements, and an error of 0.1 eV in a barrier changes a rate 49-fold at 25 °C and 5.6-fold at 400 °C.", "hopping, in the easiest direction": {"prefactor": "2.3e12, 2.3e12, 2.3e12, 2.3e12 (from vibrations of 3.0, 3.0 and 5.5 THz at the site, and 4.1 and 5.4 THz across the saddle)", "r²SCAN+rVV10": "1.6e2, 1.8e4, 3.8e6, 7.3e7", "PBEsol": "3.2e2, 3.0e4, 5.5e6, 9.8e7", "RPBE": "6.9e2, 5.7e4, 8.6e6, 1.4e8", "fastest_over_slowest": "4.2, 3.2, 2.3, 1.9"}}, "routes_in_r²SCAN+rVV10": {"barrier for hopping, in the easiest direction": "Routes of this height span the whole plane. On the corrected potential one of them has 2 moves, of 1.6 and 1.6 Å, and advances by (1.4, 2.4) Å."}, "sites_and_saddles_in_r²SCAN+rVV10": {"lowest site": {"place": "an hcp hollow (above an atom of the second layer)", "nearest_neighbours_A": "3 Ru at 2.34", "height_over_the_clean_slab's_outermost_atom_A": 1.63, "most_displaced_atom_of_the_slab": "Ru, by 0.17 Å", "adatom's_Bader_charge_e": 0.5, "adatom's_Hirshfeld_moment_muB": 0.01, "cell's_moment_muB": 1.75, "change_in_the_work_function_eV": -0.48, "atoms_around_the_adatom_A": "W 0.00 0.00 0.00; Ru 1.52 -0.88 -1.54; Ru 0.00 1.75 -1.54; Ru -1.52 -0.88 -1.54; Ru 2.81 1.62 -1.61; Ru -2.81 1.62 -1.61; Ru 0.00 -3.24 -1.61; Ru 0.00 0.00 -3.64"}, "saddle of the hop": {"energy_over_the_lowest_site_eV": 0.6, "place": "a bridge", "nearest_neighbours_A": "2 Ru at 2.25, 1 Ru at 2.66", "height_over_the_clean_slab's_outermost_atom_A": 1.57, "most_displaced_atom_of_the_slab": "Ru, by 0.27 Å", "adatom's_Bader_charge_e": 0.46, "adatom's_Hirshfeld_moment_muB": 0.0, "change_in_the_work_function_eV": -0.42, "adatom's_rough_share_of_the_motion_along_the_path": 0.88, "atoms_around_the_adatom_A": "W 0.00 0.00 0.00; Ru -0.95 1.36 -1.53; Ru 0.70 -1.50 -1.53; Ru 1.94 1.12 -1.44; Ru -2.23 -1.29 -1.50; Ru -0.82 -0.47 -3.56; Ru 3.36 -1.29 -1.56; Ru 0.56 3.55 -1.56; Ru 0.56 1.92 -3.59; Ru 1.94 -0.48 -3.59; Ru -3.64 1.13 -1.57; Ru -0.84 -3.72 -1.57"}, "other site 1": {"energy_over_the_lowest_site_eV": 0.458, "place": "an fcc hollow (above no atom of the second layer)", "nearest_neighbours_A": "3 Ru at 2.32", "height_over_the_clean_slab's_outermost_atom_A": 1.6, "most_displaced_atom_of_the_slab": "Ru, by 0.20 Å", "adatom's_Bader_charge_e": 0.53, "adatom's_Hirshfeld_moment_muB": 0.0, "change_in_the_work_function_eV": -0.4, "atoms_around_the_adatom_A": "W 0.00 0.00 0.00; Ru 1.54 0.89 -1.49; Ru -1.54 0.89 -1.49; Ru 0.00 -1.77 -1.49; Ru 0.00 3.24 -1.57; Ru 2.80 -1.62 -1.57; Ru -2.80 -1.62 -1.57; Ru 0.00 1.58 -3.60; Ru -1.37 -0.79 -3.60; Ru 1.37 -0.79 -3.60"}}, "clean_surface": {"work_function_eV": {"r²SCAN+rVV10": 4.99, "PBEsol": 5.04, "RPBE": 4.7}, "top_layer's_d_band_centre_from_the_Fermi_level_eV": {"r²SCAN+rVV10": {"Ru": -1.47}}}, "free_atom": {"moment_muB": {"r²SCAN+rVV10": 6.0, "PBEsol": 6.0, "RPBE": 6.0}, "note": "Each is that method's lowest state, while the real atom has 4 unpaired electrons (by ASE's table)."}, "run_times": ["r²SCAN+rVV10 relaxation of a bulk metal in the DFT code (2 atoms): 12 s on 8 vCPUs (AMD EPYC).", "r²SCAN+rVV10 relaxation of a clean slab (64 atoms): 934 s on 16 vCPUs (AMD EPYC).", "search for sites and paths on the learned potential PET-MAD-S v1.6.0 (65 atoms): 212 s on 8 vCPUs (AMD EPYC).", "r²SCAN+rVV10 single points that steer the search in the DFT code, 2 runs (65 atoms): 1,620 to 1,673 s each on 16 vCPUs (Intel Xeon).", "search for sites and paths on the learned potential PET-OMAD-S v1.0.0, corrected to the DFT points so far, 2 runs (65 atoms): 110 to 149 s each on 8 vCPUs (AMD EPYC).", "r²SCAN+rVV10 points that settle a minimum, and its search for lower states, in the DFT code, 2 runs (65 atoms): 1,429 to 1,703 s each on 16 vCPUs (Intel Xeon, Intel Xeon 6975P-C).", "r²SCAN+rVV10 points that settle a saddle, and its search for lower states, in the DFT code (65 atoms): 927 s on 16 vCPUs (AMD EPYC).", "r²SCAN+rVV10 single point of a clean slab, with the search for lower states, in the DFT code (64 atoms): 1,175 s on 16 vCPUs (AMD EPYC).", "r²SCAN+rVV10 states of a free atom in the DFT code (1 atoms): 31 s on 8 vCPUs (AMD EPYC).", "r²SCAN+rVV10 single points for the adatom's vibrations in the DFT code, 2 runs (65 atoms): 315 to 1,080 s each on 16 vCPUs (AMD EPYC 9755, Intel Xeon 6975P-C).", "PBEsol relaxation of a bulk metal in the DFT code (2 atoms): 8 s on 8 vCPUs (AMD EPYC).", "PBEsol relaxation of a clean slab, 2 runs (64 atoms): 25 to 280 s each on 16 vCPUs (AMD EPYC).", "PBEsol single point of a clean slab, with the search for lower states, in the DFT code (64 atoms): 391 s on 16 vCPUs (AMD EPYC).", "PBEsol states of a free atom in the DFT code (1 atoms): 13 s on 8 vCPUs (AMD EPYC).", "PBEsol points that settle a minimum, and its search for lower states, in the DFT code (65 atoms): 374 s on 16 vCPUs (Intel Xeon 6975P-C).", "PBEsol points that settle a saddle, and its search for lower states, in the DFT code (65 atoms): 424 s on 16 vCPUs (Intel Xeon).", "RPBE relaxation of a bulk metal in the DFT code (2 atoms): 8 s on 8 vCPUs (AMD EPYC).", "RPBE relaxation of a clean slab, 2 runs (64 atoms): 18 to 343 s each on 16 vCPUs (AMD EPYC).", "RPBE single point of a clean slab, with the search for lower states, in the DFT code (64 atoms): 341 s on 16 vCPUs (AMD EPYC).", "RPBE states of a free atom in the DFT code (1 atoms): 13 s on 8 vCPUs (AMD EPYC).", "RPBE points that settle a minimum, and its search for lower states, in the DFT code (65 atoms): 314 s on 16 vCPUs (AMD EPYC).", "RPBE points that settle a saddle, and its search for lower states, in the DFT code (65 atoms): 329 s on 16 vCPUs (AMD EPYC)."]}